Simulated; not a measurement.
{"formula": "K4CaPu3O12", "space_group": "Im-3m", "property": "Bader charges", "method": {"name": "r²SCAN+U (U = 1 eV on Pu), with Bader's analysis of the density", "program": "our DFT code", "known_error": "In our tests on over 100 crystals, our DFT code's and VASP's mean charges of an element differed by 0.01 e in the median, and by about 0.3 e at most, in perchlorates, where our DFT code's match a calculation with all the electrons."}, "notes": ["Sites are numbered by element in the order of the structure's list, and are given only where an element's atoms differ by 0.05 e or more.", "A Bader charge is not an oxidation state: in a salt it's usually smaller, and in an alloy it also counts how the atoms share the space.", "Our own script averages the atoms' charges, and gives any maximum of the density on a bond between two like atoms of a non-metal or metalloid to those atoms.", "The values leave out spin–orbit coupling.", "The remaining notes are on the crystal's structure and ground state.", "r²SCAN+U can choose the wrong magnetic order, or give one to a crystal that really has none."], "caution": "The crystal's structure or ground state is in some doubt; see the notes after the results.", "structure": {"cell": {"a": 8.516}, "sites": [["K", "8c", 0.25, 0.25, 0.25], ["Ca", "2a", 0, 0, 0], ["Pu", "6b", 0, 0.5, 0.5], ["O", "12d", 0.25, 0, 0.5], ["O", "12e", 0.275, 0, 0]], "relaxed_in": "r²SCAN+U (U = 1 eV on Pu)", "starting_structure": "a calculated one from the Alexandria database"}, "values": {"mean_charges_e": {"K": 0.86, "Ca": 1.63, "Pu": 2.69, "O": -1.09}, "charges_of_unlike_sites_e": {"O1": -1.13, "O2": -1.06}, "mean_basin_volumes_Å3": {"K": 18.3, "Ca": 12.0, "Pu": 13.7, "O": 15.2}}, "ground_state": {"method": "r²SCAN+U", "program": "our DFT code", "energy_above_hull_meV_per_atom": 0, "magnetic_order": "ferromagnetic"}, "notes_on_the_results": {"notes": ["The remaining notes are on the crystal's structure and ground state.", "The ground state's moments on plutonium are the spins alone, without the orbital moments that spin–orbit coupling brings. The real moments on plutonium, and their order, may be quite different, or they may vanish.", "An order of the f orbitals shifts atoms by up to 0.09 Å, which is averaged out in the structure that is given."]}, "run_times": {"this_property": ["Our DFT code, r²SCAN+U single point with Bader charges (20 atoms, 160 k-points, spin-polarised): 54 s on 16 vCPUs (Intel Xeon)."]}}